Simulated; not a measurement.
{"formula": "KGe3TaO9", "space_group": "P-6c2", "property": "second-order optical susceptibility", "method": {"name": "r²SCAN perturbation theory to third order, for the electrons at low frequency with the ions held", "program": "The DFT code, with our own scripts for the figures over directions", "known_error": "In our tests on 17 crystals with gaps over 1.5 eV in r²SCAN, a main entry was typically 15% from the one measured with infrared light and at worst 3 times it, in NaNO₂, and small entries were far rougher."}, "notes": ["The response has local fields but no excitons, and keeps r²SCAN's own gap, which is about 4.4 eV on its k-mesh, though a mesh can miss the band edges.", "d is half of χ⁽²⁾, in Voigt's notation with x along a and z along c. Symmetry, and Kleinman's at low frequency, gives the entries that aren't listed, and all change sign in the inverted crystal.", "A powder's d is Kurtz and Perry's root mean square over orientations, which ignores phase matching. The largest d is a size, without its sign.", "Miller's ratio is the powder's d over the cube of the mean linear susceptibility.", "A direction in square brackets is a lattice vector's.", "The values leave out spin–orbit coupling.", "The remaining notes are on the crystal's structure and ground state.", "In a wide-gap oxide of Ti, V, Nb, Ta, Mo or W, the gap in r²SCAN is typically 0 to 15% below the measured edge of absorption, by our tests."], "values": {"powder_d_pm_per_V": 0.15, "largest_d_with_pump_and_harmonic_polarised_alike_pm_per_V": 0.21, "light_polarised_for_that_d": "along [1 −1 0]", "d_pm_per_V": {"d22": -0.21}, "refractive_indices_for_light_polarised": {"across c": 1.705, "along c": 1.79}, "miller_ratio_pm_per_V": 0.018}, "structure": {"cell": {"a": 6.99, "c": 10.215}, "sites": [["K", "2a", 0, 0, 0], ["Ge", "6k", 0.4485, 0.0429, 0.25], ["Ta", "2c", "1/3", "2/3", 0], ["O", "6k", 0.4013, 0.2676, 0.25], ["O", "12l", 0.1066, 0.429, 0.1099]], "relaxed_in": "r²SCAN", "starting_structure": "a measured one from the Crystallography Open Database"}, "ground_state": {"method": "r²SCAN", "program": "dft", "energy_above_hull_meV_per_atom": 12, "magnetic_order": "none"}, "run_times": {"this_property": ["r²SCAN DFPT Raman tensors and χ⁽²⁾ with their ground state (28 atoms, 18 k-points, further k-points of its own for the field's response): 1.9 min on 16 vCPUs (Intel Xeon)."]}}